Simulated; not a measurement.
{"formula": "Sr4SiP4", "space_group": "P-43n", "property": "band gap", "method": {"name": "HSE06, without phonons or spin–orbit coupling, but for the values that name the coupling", "program": "dft", "known_error": "In our tests on 150 semiconductors to which it gave 1 to 4 eV, HSE06 missed the measured gap by 0.3 eV on average, and was up to about 1 eV too narrow in ionic ones."}, "structure": {"cell": {"a": 12.406}, "sites": [["Sr", "8e", 0.146, 0.146, 0.146], ["Sr", "24i", 0.0945, 0.3543, 0.8669], ["Si", "2a", 0, 0, 0], ["Si", "6c", 0.25, 0.5, 0], ["P", "8e", 0.3942, 0.3942, 0.3942], ["P", "24i", 0.1041, 0.3499, 0.6142]], "relaxed_in": "r²SCAN+rVV10", "starting_structure": "a calculated one from the Materials Project"}, "values": {"band_gap_eV": 2.0, "gap_type": "direct", "valence_top_at": "Γ", "conduction_bottom_at": "Γ", "least_direct_gap_eV": 2.0, "band_gap_with_spin_orbit_eV": 1.98}, "ground_state": {"method": "r²SCAN+rVV10", "program": "dft", "energy_above_hull_meV_per_atom": 0, "band_gap_eV": 1.59, "magnetic_order": "none"}, "notes_on_the_results": {"notes": ["The gap with spin–orbit coupling is HSE06's, less the 0.02 eV that the coupling takes from the gap in r²SCAN on this structure."]}, "run_times": {"this_property": ["HSE06 single point (72 atoms, 4 k-points): 35 s on 32 vCPUs (Intel Xeon).", "r²SCAN single point, 2 runs (72 atoms): 8 s (2×2×2 k-mesh) and 11 s (3×3×3 k-mesh) on 16 vCPUs (AMD EPYC).", "r²SCAN single point with band energies, 3 runs (72 atoms, 2×2×2 k-mesh): from 11 s (bands at 2 k-points) to 45 s (bands at 6 k-points) on 16 vCPUs, summing to 93 s.", "r²SCAN+SOC single point with band energies (72 atoms, 2×2×2 k-mesh, with a search for the band edges over many further k-points): 7.8 min on 16 vCPUs (AMD EPYC).", "Together these used 2.9 vCPU-hours.", "Of these, the runs added for a study of the band edges with spin–orbit coupling (methods run: r²SCAN, r²SCAN+SOC) used 2.6 vCPU-hours.", "A calculation may also rest on runs that weren't added for it."]}}